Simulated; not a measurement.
{"formula": "Ga2AsP", "space_group": "I-42d", "property": "point defect", "of": {"defect": "O on P's site"}, "method": {"name": "DD-RSH-CAM supercell at one k-point, with the atoms held where r²SCAN left them after a search in PBEsol, and corrected for its size", "program": "VASP 6.6.1, with our DFT code for the band gap and the permittivities, and pydefect 0.10.1 for the correction", "known_error": "Seventeen donors' levels were 0.19 eV from measured ones on average, but the six deeper than 0.1 eV were 0.4 off and the worst 1.7."}, "notes": ["Charges from +1 to −1 were calculated, in a supercell of 48 atoms whose images lie 10.4 Å apart. There, at one mean-value k-point, away from Γ, VASP relaxed seven defect structures with PBEsol, and then, with r²SCAN, the best at each charge that the defect held. A relaxation stops, often at its first step in the second functional, once it is predicted to gain under 4 meV more in the first or 8 meV in the second, and that gain is counted. One that runs out of steps may have up to 50 meV left. The size correction (after Kumagai and Oba) uses a static permittivity of 12.3 to 12.4 by axis.", "Only the nearest neighbours are listed, so longer bonds may be left out.", "The remaining notes are on the crystal's structure and ground state.", "The gap in r²SCAN is typically 20 to 30% too narrow, by our tests."], "values": {"host_band_gap_eV": 2.13, "stable_charges": [1, 0, -1], "transition_levels": [{"charges": "+1/0", "above_valence_band_eV": 1.17, "below_conduction_band_eV": 0.96}, {"charges": "0/-1", "above_valence_band_eV": 1.57, "below_conduction_band_eV": 0.56}]}, "structure": {"cell": {"a": 5.558, "c": 11.104}, "sites": [["Ga", "8d", 0.2621, 0.25, 0.125], ["As", "4a", 0, 0, 0], ["P", "4b", 0, 0, 0.5]], "relaxed_in": "r²SCAN", "starting_structure": "a calculated one from the Alexandria database"}, "ground_state": {"method": "r²SCAN", "program": "our DFT code", "energy_above_hull_meV_per_atom": 3, "magnetic_order": "none"}, "notes_on_the_results": {"notes": ["VASP then ran DD-RSH-CAM on three of the defect's structures and on the perfect cell, with the atoms held. Those are the states that were stable in r²SCAN or might become so, and the hybrid hasn't tested any other charge. The valence-band top is the perfect cell's highest level, moved by r²SCAN's step from its k-point to the true top, and the gap of 2.1 eV is DD-RSH-CAM's by our DFT code. DD-RSH-CAM's share of exact exchange falls from 100% at short range to 10% at long range, which is the inverse of the crystal's electronic permittivity, and is half way between at 0.4 Å.", "As the Fermi level rises through the gap, the defect's charge goes from +1 to 0, then −1. (+1/0) lies 1.17 eV above the valence-band top and 0.96 eV below the conduction-band bottom. (0/−1) lies 1.57 eV above the valence-band top and 0.56 eV below the conduction-band bottom.", "Counting from the valence-band top, the study from r²SCAN's energies, in HSE06's gap of 2.1 eV, has (+1/0) at 1.07 eV; (0/−1) at 1.43 eV. That puts (+1/0) 0.98 eV and (0/−1) 0.62 eV below HSE06's conduction-band bottom.", "At a charge of +1, it has 4 Ga at 2.15 to 2.19 Å, where P had 4 Ga at 2.37 Å. At a charge of 0, with one unpaired electron and 45% of the atoms' spin on four Ga, it has 4 Ga at 2.11 to 2.15 Å, where P had 4 Ga at 2.37 Å. At a charge of −1, it has 4 Ga at 2.09 to 2.12 Å, where P had 4 Ga at 2.37 Å.", "The remaining notes are on the crystal's structure and ground state.", "An estimate puts this formula's other structure higher. It rests on a stored DFT result in our DFT code's r²SCAN+rVV10, shifted by a fit to the scale of our DFT code's r²SCAN. Only the shift depends on a structure that a learned potential relaxed."]}, "run_times": {"this_property": ["Our DFT code, r²SCAN DFPT permittivity and Born charges with their ground state (8 atoms, 5×5×5 k-mesh, 8×8×8 k-mesh for the density and further k-points of its own for the field's response): 27 s on 16 vCPUs (AMD EPYC).", "Our DFT code, RPA@r²SCAN dielectric matrix at one q-point with its ground state (8 atoms, 4 k-points, 715 empty bands, 150 eV screening cutoff): 23 s on 16 vCPUs (Intel Xeon).", "Our DFT code, DD-RSH-CAM single point (8 atoms, 75 k-points): 38 s on 16 vCPUs (Intel Xeon).", "Our DFT code, DD-RSH-CAM's screened stand-in single point with band energies (8 atoms, 75 k-points, bands at 3 k-points): 60 s on 16 vCPUs (Intel Xeon).", "Our DFT code, r²SCAN single point (8 atoms, 75 k-points): 8 s on 4 vCPUs (Intel Xeon).", "Our DFT code, HSE06 single point with band energies (8 atoms, 75 k-points, bands at 3 k-points): 26 s on 16 vCPUs (AMD EPYC).", "Our DFT code, r²SCAN single point with band energies (8 atoms, 147 k-points, bands at 4 k-points): 10 s on 4 vCPUs (Intel Xeon).", "Our DFT code, r²SCAN DFPT Γ-point phonons, permittivity and Born charges with their ground state (8 atoms, 5×5×5 k-mesh, 8×8×8 k-mesh for the density and further k-points of its own for the field's response): 42 s on 16 vCPUs (AMD EPYC).", "pydefect, finite-size charge corrections, 9 runs: 2 to 3 s each on 4 vCPUs, summing to 22 s.", "Its runs, timed or not, include those on the perfect crystal, and the semilocal search for the defect's structures."]}}